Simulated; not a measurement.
{"series": "Guests in HfN, on the N site", "what_changes": "the guest", "about": "These values are gathered from the members' own records, and the series may have further members that aren't given here. A pair of members is compared in the methods that have both. The methods disagree on it if two put it in opposite orders, each by more than any stated margin, and it's otherwise too close to tell if one is within that margin. Signs are counted likewise. A percentage is null where the mean size is within the margin. Agreement between methods doesn't show that they're right.", "quantities": [{"quantity": "the solution energy from the guest's element, with the replaced atom going to its own pure element, in eV", "methods_and_checks": ["Calculated in the DFT code at 0 K, at r²SCAN's structures, which began from a learned potential's search. The other methods are single points. These solution energies haven't been checked against measurements."], "members": [{"member": "Be", "r²SCAN": 4.38, "PBEsol": 4.76, "RPBE": 3.65, "optB86b-vdW": 4.61}, {"member": "Al", "r²SCAN": 8.5, "PBEsol": 8.57, "RPBE": 7.45, "optB86b-vdW": 8.4}, {"member": "Si", "r²SCAN": 5.93, "PBEsol": 5.97, "RPBE": 4.99, "optB86b-vdW": 5.94}, {"member": "Mn", "r²SCAN": 7.68, "PBEsol": 7.6, "RPBE": 6.56, "optB86b-vdW": 7.35}, {"member": "Fe", "r²SCAN": 6.46, "PBEsol": 6.23, "RPBE": 5.32, "optB86b-vdW": 6.05}, {"member": "Co", "r²SCAN": 5.25, "PBEsol": 5.31, "RPBE": 4.39, "optB86b-vdW": 5.16}, {"member": "Ni", "r²SCAN": 4.81, "PBEsol": 4.98, "RPBE": 4.09, "optB86b-vdW": 4.87}, {"member": "Zn", "r²SCAN": 6.85, "PBEsol": 6.93, "RPBE": 6.12, "optB86b-vdW": 6.88}, {"member": "Ga", "r²SCAN": 6.82, "PBEsol": 6.91, "RPBE": 6.09, "optB86b-vdW": 6.88}, {"member": "Ge", "r²SCAN": 6.34, "PBEsol": 6.35, "RPBE": 5.54, "optB86b-vdW": 6.34}, {"member": "Ru", "r²SCAN": 7.39, "PBEsol": 7.69, "RPBE": 6.5, "optB86b-vdW": 7.47}, {"member": "Rh", "r²SCAN": 6.13, "PBEsol": 6.35, "RPBE": 5.28, "optB86b-vdW": 6.19}, {"member": "Pd", "r²SCAN": 6.55, "PBEsol": 6.51, "RPBE": 5.62, "optB86b-vdW": 6.45}, {"member": "Ag", "r²SCAN": 9.01, "PBEsol": 8.7, "RPBE": 7.95, "optB86b-vdW": 8.69}, {"member": "Cd", "r²SCAN": 10.63, "PBEsol": 10.3, "RPBE": 9.59, "optB86b-vdW": 10.28}, {"member": "In", "r²SCAN": 11.23, "PBEsol": 11.04, "RPBE": 10.24, "optB86b-vdW": 11.01}, {"member": "Sn", "r²SCAN": 10.96, "PBEsol": 10.82, "RPBE": 9.85, "optB86b-vdW": 10.75}, {"member": "Sb", "r²SCAN": 10.39, "PBEsol": 10.22, "RPBE": 9.25, "optB86b-vdW": 10.17}, {"member": "Os", "r²SCAN": 8.38, "PBEsol": 8.77, "RPBE": 7.47, "optB86b-vdW": 8.46}, {"member": "Ir", "r²SCAN": 6.59, "PBEsol": 6.96, "RPBE": 5.74, "optB86b-vdW": 6.72}, {"member": "Pt", "r²SCAN": 6.16, "PBEsol": 6.38, "RPBE": 5.29, "optB86b-vdW": 6.23}, {"member": "Au", "r²SCAN": 8.01, "PBEsol": 7.94, "RPBE": 7.02, "optB86b-vdW": 7.88}, {"member": "Bi", "r²SCAN": 12.46, "PBEsol": 12.26, "RPBE": 11.3, "optB86b-vdW": 12.19}], "agreement": {"margin": 0.05, "PBEsol against r²SCAN": {"on_each_member's_sign": {"agree": 23, "disagree": 0}, "on_each_pair's_order": {"agree": 240, "disagree": 6, "too_close_to_tell": 7}, "mean_difference": 0.0278, "mean_absolute_difference_as_percent_of_the_mean_size": 2.4, "mean_absolute_difference_in_changes_between_members_as_percent_of_their_mean_size": 10.3}, "RPBE against r²SCAN": {"on_each_member's_sign": {"agree": 23, "disagree": 0}, "on_each_pair's_order": {"agree": 246, "disagree": 1, "too_close_to_tell": 6}, "mean_difference": -0.94, "mean_absolute_difference_as_percent_of_the_mean_size": 12.2, "mean_absolute_difference_in_changes_between_members_as_percent_of_their_mean_size": 6.8}, "optB86b-vdW against r²SCAN": {"on_each_member's_sign": {"agree": 23, "disagree": 0}, "on_each_pair's_order": {"agree": 245, "disagree": 5, "too_close_to_tell": 3}, "mean_difference": -0.0843, "mean_absolute_difference_as_percent_of_the_mean_size": 2.0, "mean_absolute_difference_in_changes_between_members_as_percent_of_their_mean_size": 8.3}}}, {"quantity": "the migration barrier of the guest and a vacancy as a pair, along the easiest direction, in eV", "methods_and_checks": ["Calculated in the DFT code at 0 K, at r²SCAN's structures, which began from a learned potential's search. The other methods are single points. In compounds, activation energies were on average 51% off the measured ones, and 9 of 10 were too high. That misses our mark for the values."], "members": [{"member": "Be", "r²SCAN": 4.05, "PBEsol": 4.02, "RPBE": 3.83, "optB86b-vdW": 3.96}, {"member": "Al", "r²SCAN": 2.72, "PBEsol": 2.87, "RPBE": 2.66, "optB86b-vdW": 2.82}, {"member": "Si", "r²SCAN": 3.5, "PBEsol": 3.62, "RPBE": 3.39, "optB86b-vdW": 3.55}, {"member": "Mn", "r²SCAN": 2.46, "PBEsol": 2.42, "RPBE": 2.15, "optB86b-vdW": 2.45}, {"member": "Fe", "r²SCAN": 2.73, "PBEsol": 2.71, "RPBE": 2.44, "optB86b-vdW": 2.74}, {"member": "Co", "r²SCAN": 3.0, "PBEsol": 2.93, "RPBE": 2.77, "optB86b-vdW": 2.94}, {"member": "Ni", "r²SCAN": 3.29, "PBEsol": 3.07, "RPBE": 3.06, "optB86b-vdW": 3.14}, {"member": "Zn", "r²SCAN": 3.46, "PBEsol": 3.51, "RPBE": 3.25, "optB86b-vdW": 3.44}, {"member": "Ga", "r²SCAN": 3.43, "PBEsol": 3.55, "RPBE": 3.26, "optB86b-vdW": 3.47}, {"member": "Ge", "r²SCAN": 3.59, "PBEsol": 3.69, "RPBE": 3.41, "optB86b-vdW": 3.62}, {"member": "Ru", "r²SCAN": 3.11, "PBEsol": 3.15, "RPBE": 2.81, "optB86b-vdW": 3.12}, {"member": "Rh", "r²SCAN": 3.26, "PBEsol": 3.35, "RPBE": 2.98, "optB86b-vdW": 3.32}, {"member": "Pd", "r²SCAN": 3.31, "PBEsol": 3.4, "RPBE": 3.02, "optB86b-vdW": 3.35}, {"member": "Ag", "r²SCAN": 3.26, "PBEsol": 3.32, "RPBE": 2.97, "optB86b-vdW": 3.3}, {"member": "Cd", "r²SCAN": 3.19, "PBEsol": 3.25, "RPBE": 2.9, "optB86b-vdW": 3.23}, {"member": "In", "r²SCAN": 3.12, "PBEsol": 3.31, "RPBE": 2.83, "optB86b-vdW": 3.23}, {"member": "Sn", "r²SCAN": 3.09, "PBEsol": 3.23, "RPBE": 2.79, "optB86b-vdW": 3.16}, {"member": "Sb", "r²SCAN": 3.21, "PBEsol": 3.28, "RPBE": 2.93, "optB86b-vdW": 3.25}, {"member": "Os", "r²SCAN": 3.21, "PBEsol": 3.22, "RPBE": 2.9, "optB86b-vdW": 3.22}, {"member": "Ir", "r²SCAN": 3.23, "PBEsol": 3.43, "RPBE": 2.95, "optB86b-vdW": 3.31}, {"member": "Pt", "r²SCAN": 3.32, "PBEsol": 3.44, "RPBE": 3.11, "optB86b-vdW": 3.37}, {"member": "Au", "r²SCAN": 3.46, "PBEsol": 3.5, "RPBE": 3.24, "optB86b-vdW": 3.43}, {"member": "Bi", "r²SCAN": 3.16, "PBEsol": 3.22, "RPBE": 2.83, "optB86b-vdW": 3.19}], "agreement": {"margin": 0.05, "all methods": {"on_each_member's_sign": {"agree": 23, "disagree": 0}, "on_each_pair's_order": {"agree": 196, "disagree": 12, "too_close_to_tell": 45}}, "PBEsol against r²SCAN": {"on_each_member's_sign": {"agree": 23, "disagree": 0}, "on_each_pair's_order": {"agree": 200, "disagree": 10, "too_close_to_tell": 43}, "mean_difference": 0.0578, "mean_absolute_difference_as_percent_of_the_mean_size": 2.8, "mean_absolute_difference_in_changes_between_members_as_percent_of_their_mean_size": 29.4}, "RPBE against r²SCAN": {"on_each_member's_sign": {"agree": 23, "disagree": 0}, "on_each_pair's_order": {"agree": 215, "disagree": 0, "too_close_to_tell": 38}, "mean_difference": -0.247, "mean_absolute_difference_as_percent_of_the_mean_size": 7.7, "mean_absolute_difference_in_changes_between_members_as_percent_of_their_mean_size": 21.3}, "optB86b-vdW against r²SCAN": {"on_each_member's_sign": {"agree": 23, "disagree": 0}, "on_each_pair's_order": {"agree": 205, "disagree": 5, "too_close_to_tell": 43}, "mean_difference": 0.0196, "mean_absolute_difference_as_percent_of_the_mean_size": 1.6, "mean_absolute_difference_in_changes_between_members_as_percent_of_their_mean_size": 18.9}}}, {"quantity": "the activation energy at a fixed concentration of vacancies, in eV", "methods_and_checks": ["Calculated in the DFT code at 0 K, at r²SCAN's structures, which began from a learned potential's search. The other methods are single points. In compounds, activation energies were on average 51% off the measured ones, and 9 of 10 were too high. That misses our mark for the values."], "members": [{"member": "Be", "r²SCAN": 3.87, "PBEsol": 3.77, "RPBE": 3.63, "optB86b-vdW": 3.73}, {"member": "Al", "r²SCAN": 2.45, "PBEsol": 2.57, "RPBE": 2.4, "optB86b-vdW": 2.52}, {"member": "Si", "r²SCAN": 3.29, "PBEsol": 3.4, "RPBE": 3.19, "optB86b-vdW": 3.32}, {"member": "Mn", "r²SCAN": 2.37, "PBEsol": 2.32, "RPBE": 2.06, "optB86b-vdW": 2.36}, {"member": "Fe", "r²SCAN": 2.7, "PBEsol": 2.64, "RPBE": 2.38, "optB86b-vdW": 2.66}, {"member": "Co", "r²SCAN": 2.96, "PBEsol": 2.84, "RPBE": 2.7, "optB86b-vdW": 2.86}, {"member": "Ni", "r²SCAN": 3.21, "PBEsol": 2.96, "RPBE": 2.96, "optB86b-vdW": 3.03}, {"member": "Zn", "r²SCAN": 3.25, "PBEsol": 3.27, "RPBE": 3.04, "optB86b-vdW": 3.2}, {"member": "Ga", "r²SCAN": 3.22, "PBEsol": 3.31, "RPBE": 3.05, "optB86b-vdW": 3.23}, {"member": "Ge", "r²SCAN": 3.38, "PBEsol": 3.49, "RPBE": 3.23, "optB86b-vdW": 3.41}, {"member": "Ru", "r²SCAN": 3.07, "PBEsol": 3.11, "RPBE": 2.78, "optB86b-vdW": 3.1}, {"member": "Rh", "r²SCAN": 3.25, "PBEsol": 3.3, "RPBE": 2.96, "optB86b-vdW": 3.29}, {"member": "Pd", "r²SCAN": 3.26, "PBEsol": 3.35, "RPBE": 2.99, "optB86b-vdW": 3.31}, {"member": "Ag", "r²SCAN": 3.09, "PBEsol": 3.2, "RPBE": 2.83, "optB86b-vdW": 3.15}, {"member": "Cd", "r²SCAN": 2.91, "PBEsol": 3.0, "RPBE": 2.65, "optB86b-vdW": 2.95}, {"member": "In", "r²SCAN": 2.8, "PBEsol": 3.0, "RPBE": 2.54, "optB86b-vdW": 2.9}, {"member": "Sn", "r²SCAN": 2.74, "PBEsol": 2.92, "RPBE": 2.48, "optB86b-vdW": 2.83}, {"member": "Sb", "r²SCAN": 2.81, "PBEsol": 2.96, "RPBE": 2.6, "optB86b-vdW": 2.88}, {"member": "Os", "r²SCAN": 3.12, "PBEsol": 3.16, "RPBE": 2.83, "optB86b-vdW": 3.17}, {"member": "Ir", "r²SCAN": 3.21, "PBEsol": 3.38, "RPBE": 2.93, "optB86b-vdW": 3.28}, {"member": "Pt", "r²SCAN": 3.25, "PBEsol": 3.42, "RPBE": 3.05, "optB86b-vdW": 3.32}, {"member": "Au", "r²SCAN": 3.29, "PBEsol": 3.37, "RPBE": 3.09, "optB86b-vdW": 3.26}, {"member": "Bi", "r²SCAN": 2.68, "PBEsol": 2.83, "RPBE": 2.43, "optB86b-vdW": 2.75}], "agreement": {"margin": 0.05, "all methods": {"on_each_member's_sign": {"agree": 23, "disagree": 0}, "on_each_pair's_order": {"agree": 193, "disagree": 11, "too_close_to_tell": 49}}, "PBEsol against r²SCAN": {"on_each_member's_sign": {"agree": 23, "disagree": 0}, "on_each_pair's_order": {"agree": 200, "disagree": 6, "too_close_to_tell": 47}, "mean_difference": 0.0604, "mean_absolute_difference_as_percent_of_the_mean_size": 3.6, "mean_absolute_difference_in_changes_between_members_as_percent_of_their_mean_size": 32.5}, "RPBE against r²SCAN": {"on_each_member's_sign": {"agree": 23, "disagree": 0}, "on_each_pair's_order": {"agree": 210, "disagree": 0, "too_close_to_tell": 43}, "mean_difference": -0.234, "mean_absolute_difference_as_percent_of_the_mean_size": 7.7, "mean_absolute_difference_in_changes_between_members_as_percent_of_their_mean_size": 19.1}, "optB86b-vdW against r²SCAN": {"on_each_member's_sign": {"agree": 23, "disagree": 0}, "on_each_pair's_order": {"agree": 203, "disagree": 3, "too_close_to_tell": 47}, "mean_difference": 0.0143, "mean_absolute_difference_as_percent_of_the_mean_size": 2.0, "mean_absolute_difference_in_changes_between_members_as_percent_of_their_mean_size": 21.1}}}, {"quantity": "the binding energy of the lowest pair of the guest and a vacancy, positive where they attract, in eV", "methods_and_checks": ["Calculated in the DFT code at 0 K, at r²SCAN's structures, which began from a learned potential's search. The other methods are single points. In compounds, activation energies were on average 51% off the measured ones, and 9 of 10 were too high. That misses our mark for the values."], "members": [{"member": "Be", "r²SCAN": 0.18, "PBEsol": 0.25, "RPBE": 0.2, "optB86b-vdW": 0.23}, {"member": "Al", "r²SCAN": 0.27, "PBEsol": 0.3, "RPBE": 0.26, "optB86b-vdW": 0.3}, {"member": "Si", "r²SCAN": 0.21, "PBEsol": 0.23, "RPBE": 0.2, "optB86b-vdW": 0.23}, {"member": "Mn", "r²SCAN": 0.09, "PBEsol": 0.1, "RPBE": 0.09, "optB86b-vdW": 0.09}, {"member": "Fe", "r²SCAN": 0.03, "PBEsol": 0.07, "RPBE": 0.06, "optB86b-vdW": 0.07}, {"member": "Co", "r²SCAN": 0.04, "PBEsol": 0.09, "RPBE": 0.07, "optB86b-vdW": 0.08}, {"member": "Ni", "r²SCAN": 0.09, "PBEsol": 0.11, "RPBE": 0.1, "optB86b-vdW": 0.12}, {"member": "Zn", "r²SCAN": 0.21, "PBEsol": 0.24, "RPBE": 0.21, "optB86b-vdW": 0.24}, {"member": "Ga", "r²SCAN": 0.22, "PBEsol": 0.24, "RPBE": 0.21, "optB86b-vdW": 0.24}, {"member": "Ge", "r²SCAN": 0.21, "PBEsol": 0.2, "RPBE": 0.19, "optB86b-vdW": 0.21}, {"member": "Ru", "r²SCAN": 0.04, "PBEsol": 0.04, "RPBE": 0.03, "optB86b-vdW": 0.02}, {"member": "Rh", "r²SCAN": 0.01, "PBEsol": 0.05, "RPBE": 0.02, "optB86b-vdW": 0.03}, {"member": "Pd", "r²SCAN": 0.05, "PBEsol": 0.05, "RPBE": 0.03, "optB86b-vdW": 0.04}, {"member": "Ag", "r²SCAN": 0.17, "PBEsol": 0.13, "RPBE": 0.15, "optB86b-vdW": 0.15}, {"member": "Cd", "r²SCAN": 0.27, "PBEsol": 0.26, "RPBE": 0.25, "optB86b-vdW": 0.28}, {"member": "In", "r²SCAN": 0.32, "PBEsol": 0.31, "RPBE": 0.29, "optB86b-vdW": 0.32}, {"member": "Sn", "r²SCAN": 0.36, "PBEsol": 0.3, "RPBE": 0.3, "optB86b-vdW": 0.33}, {"member": "Sb", "r²SCAN": 0.4, "PBEsol": 0.33, "RPBE": 0.33, "optB86b-vdW": 0.36}, {"member": "Os", "r²SCAN": 0.08, "PBEsol": 0.06, "RPBE": 0.07, "optB86b-vdW": 0.05}, {"member": "Ir", "r²SCAN": 0.02, "PBEsol": 0.05, "RPBE": 0.02, "optB86b-vdW": 0.03}, {"member": "Pt", "r²SCAN": 0.07, "PBEsol": 0.03, "RPBE": 0.05, "optB86b-vdW": 0.06}, {"member": "Au", "r²SCAN": 0.18, "PBEsol": 0.14, "RPBE": 0.15, "optB86b-vdW": 0.16}, {"member": "Bi", "r²SCAN": 0.48, "PBEsol": 0.39, "RPBE": 0.4, "optB86b-vdW": 0.44}], "agreement": {"margin": 0.05, "all methods": {"on_each_member's_sign": {"agree": 15, "disagree": 0, "too_close_to_tell": 8}, "on_each_pair's_order": {"agree": 166, "disagree": 0, "too_close_to_tell": 87}}, "PBEsol against r²SCAN": {"on_each_member's_sign": {"agree": 16, "disagree": 0, "too_close_to_tell": 7}, "on_each_pair's_order": {"agree": 167, "disagree": 0, "too_close_to_tell": 86}, "mean_difference": -0.0013, "mean_absolute_difference_as_percent_of_the_mean_size": 18.8, "mean_absolute_difference_in_changes_between_members_as_percent_of_their_mean_size": 31.3}, "RPBE against r²SCAN": {"on_each_member's_sign": {"agree": 16, "disagree": 0, "too_close_to_tell": 7}, "on_each_pair's_order": {"agree": 175, "disagree": 0, "too_close_to_tell": 78}, "mean_difference": -0.0139, "mean_absolute_difference_as_percent_of_the_mean_size": 13.0, "mean_absolute_difference_in_changes_between_members_as_percent_of_their_mean_size": 20.4}, "optB86b-vdW against r²SCAN": {"on_each_member's_sign": {"agree": 16, "disagree": 0, "too_close_to_tell": 7}, "on_each_pair's_order": {"agree": 176, "disagree": 0, "too_close_to_tell": 77}, "mean_difference": 0.00348, "mean_absolute_difference_as_percent_of_the_mean_size": 13.0, "mean_absolute_difference_in_changes_between_members_as_percent_of_their_mean_size": 21.0}}}]}